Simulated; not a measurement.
{"material": "amorphous Si₅₅K₃₀P₁₅ oxide", "nominal_atomic_percent": {"K": 11.43, "O": 61.9, "P": 5.71, "Si": 20.95}, "how_its_cells_were_made": "The learned potential PET-MAD-S 1.6 cooled 6 melts of about 101 atoms (starting temperature 3500 to 4400 K) at 78 to 98 K/ps, with its pressure corrected to DFT's, to 45% of their starting temperature, and then to 300 K in a few ps. VASP, in r²SCAN+rVV10 without spin, then relaxed each glass's atoms and volume at 0 K. Springs kept the hot anions from pairing. So fast a quench leaves more disorder than a real glass has, and the composition may really crystallise or unmix.", "cells": 6, "density": {"method": "The volume that VASP's r²SCAN+rVV10 gave after the learned potential's quench.", "known_error": "It was 4% from the measured density (root mean square) in 45 oxide glasses and dense films.", "g_per_cm3": 2.35}, "thermal_conductivity": {"method": "Calculated by the harmonic theory of Allen and Feldman, in r²SCAN+rVV10 without spin, by our plane-wave PAW DFT code. That relaxed each cell's atoms again at its volume, to 0.003 eV/Å, and found its force constants by perturbation theory, at 500 eV and Γ. They were interpolated to 4×4×4 wavevectors, with the long-ranged forces of the Born charges. A mode's diffusivity sums its couplings to the others by the heat flux, and we gave that sum's delta function a Gaussian's standard deviation of 1.3 to 1.4 meV, which is four spacings of the lower half of the modes. The modes have Bose–Einstein statistics, and the structure is frozen at every temperature. Anharmonicity, the long free paths of sound waves, any electrons' heat and a film's interfaces are left out.", "known_error": "It usually reads low, and it failed its check on films. For about 55 bulk oxide glasses at room temperature, it gave a median 0.8 of the measured value, and 0.65 to 1.1 for eight in ten. About a quarter of those were measured as diffusivities, which we multiplied by our own heat capacities. For 19 oxide and nitride films the median was 0.8 too, but that range was 0.5 to 1.6, and it predicted the changes between one laboratory's films no better than assuming none. In–Zn and In–Ga–Zn oxides read 0.45 to 0.75, and no oxide of Hf or Zr could be checked. Other temperatures are nearly unchecked, and the cold values can be much lower still, as Si₃N₄'s was at 100 K.", "numerical_tests": "In tests on three to fourteen oxide cells each, other k-points, a higher cutoff or HSE06 moved the value at 300 K by under 2%. Twice the atoms moved Al₂O₃'s by 2%, and SiO₂'s by −1 ± 8%. VASP's force constants, with our own sum, agreed within 3% in two cells.", "cautions": ["Some of these results are doubtful; see the notes after them."], "at_300_k_w_per_m_k": 0.581, "its_standard_error_over_the_cells": 0.01, "by_cell_at_300_k_w_per_m_k": {"1": 0.552, "2": 0.571, "3": 0.572, "4": 0.582, "5": 0.584, "6": 0.624}, "thermal_diffusivity_at_300_k_mm2_per_s": 0.339, "by_temperature_w_per_m_k": {"100 K": 0.339, "150 K": 0.433, "200 K": 0.497, "250 K": 0.544, "300 K": 0.581, "400 K": 0.633, "500 K": 0.667, "600 K": 0.69}, "notes_on_the_results": {"cautions": ["In cells 1 and 4, some interpolated modes away from Γ are imaginary, and are left out."]}}, "minimum_thermal_conductivity": {"method": "Cahill and Pohl's formula, for comparison, with the speeds of sound from Voigt's averages of VASP's r²SCAN+rVV10 elastic constants. For those a learned potential proposed how the ions follow a strain.", "known_error": "For about 75 oxides and nitrides, the value at 300 K was a median 1.0 times the measured one, and 0.7 to 1.6 for eight in ten. Such cells' Young's moduli average about a fifth under the measured ones, so the speeds are probably a tenth low.", "longitudinal_and_transverse_speeds_km_per_s": [4.43, 2.55], "at_300_k_w_per_m_k": 0.79, "at_high_temperature_w_per_m_k": 0.85}, "thermodynamics": {"method": "Our harmonic sums over the same r²SCAN+rVV10 modes of our DFT code, at constant volume.", "known_error": "They weren't checked against measurements. They leave out anharmonicity, expansion, the glass transition and the configurational entropy.", "heat_capacity_j_per_g_k": {"100 K": 0.326, "150 K": 0.46, "200 K": 0.567, "250 K": 0.655, "300 K": 0.729, "400 K": 0.84, "500 K": 0.916, "600 K": 0.968}, "vibrational_entropy_at_300_k_j_per_k_and_mole_of_atoms": 18.2, "zero_point_energy_mev_per_atom": 92.9}, "vibrations": {"method": "Our sums over the same harmonic r²SCAN+rVV10 modes and Allen–Feldman diffusivities of our DFT code, with the cells pooled. A participation ratio is 1 where all atoms share a mode's energy equally.", "known_error": "They weren't checked against measurements. In four cells of various glasses, VASP's wavenumbers agreed within about 5 cm⁻¹ (root mean square). So small a cell describes the lowest band poorly, and overstates a localised mode's participation ratio.", "columns": ["per cent of the modes", "their mean diffusivity in mm²/s", "per cent of the conductivity at 300 K", "their mean participation ratio at Γ", "per cent of the infrared intensity at Γ, by the Born charges of every cell"], "by_wavenumber_per_cm": {"0 to 100": [11.5, 0.562, 29.3, 0.27, 0.7], "100 to 200": [16.1, 0.423, 29.9, 0.3, 2.1], "200 to 300": [10.6, 0.296, 12.8, 0.4, 1.4], "300 to 400": [11.3, 0.273, 11.2, 0.4, 3.6], "400 to 500": [10.5, 0.238, 8.0, 0.4, 9.5], "500 to 600": [5.8, 0.144, 2.2, 0.29, 3.3], "600 to 700": [4.6, 0.198, 1.9, 0.28, 2.9], "700 to 800": [6.0, 0.186, 1.9, 0.25, 7.2], "800 to 900": [3.4, 0.097, 0.5, 0.16, 4.2], "900 to 1000": [3.9, 0.087, 0.3, 0.09, 17.6], "1000 to 1100": [7.4, 0.191, 1.1, 0.2, 27.2], "1100 to 1200": [6.4, 0.218, 0.8, 0.2, 13.8], "1200 to 1300": [2.3, 0.096, 0.1, 0.04, 5.9], "1300 to 1400": [0.3, 0.032, 0.0, 0.03, 0.6]}}, "dielectric_response": {"method": "Perturbation theory in r²SCAN+rVV10 by our DFT code, on a shifted 2×2×2 mesh, with the ions' part from the harmonic modes at Γ. One soft mode can dominate that part in a cell, so these are medians over every cell.", "known_error": "These weren't themselves checked against measurements. In 356 oxide cells both constants were a median 2% above those of a method in VASP, whose static constant erred by about 25% against measured oxides. That one was 1.6 to 1.8 times too high for five of nine films with much La or Zr, and only 0.4 to 0.6 of the four highest measured constants, those of Nb₂O₅, SrTa₂O₆, LaLuO₃ and a bismuth borate.", "electronic_dielectric_constant": 2.21, "static_dielectric_constant": 5.75, "mean_born_charges_e": {"K": 1.18, "O": -1.56, "P": 3.23, "Si": 3.1}}, "run_times": ["r²SCAN+rVV10 relaxation, perturbation theory with a field and Allen–Feldman sums in our DFT code, 6 runs (97 to 102 atoms): 445 to 563 s each on 16 vCPUs (AMD EPYC)."]}